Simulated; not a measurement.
{"fragment": "Mo", "formula": "Mo", "face": "Mo(111)", "about": "Part of a network of reactions for the thermal atomic layer deposition of Mo on itself. The slab was cut from the crystal at rev-vdW-DF2's lattice (a = 3.149 Å), and is 9.7 Å thick, with its lowest 50% of atoms held. In rev-vdW-DF2 its surface energy is 8% above that of the lowest face that was tried, (110). In rev-vdW-DF2's tests of this slab with Cl, CO and an adatom, a finer k-mesh than the energies' moved an energy of adsorption by up to 0.03 eV (1.5%), a wider cell (where the site was the same) by 0.010 eV (0.6%), and more held layers by 0.06 eV (3.7%), where the percentages are of those energies' mean size.", "method": "Plane-wave PAW DFT. rev-vdW-DF2 made the structures and vibrations, from starts that learned potentials proposed, and r²SCAN+rVV10, optB88-vdW and RPBE are single points on those structures. optB88-vdW is close kin to rev-vdW-DF2, so their agreement shows little, and RPBE has no dispersion, so it binds large fragments too weakly. A star marks what is adsorbed. Each fragment is alone in its cell on a clean face, where a film that grows is crowded and rough. Energies are electronic, with no zero-point energy unless they say so. The slab is Mo84, with its lowest 42 atoms held, in a cell of 1.20 nm² by 25 Å, with a dipole correction. Its k-mesh is 2×2 shifted for structures and 3×3 shifted for energies, which are extrapolated from a Gaussian smearing of 0.2 eV. Each energy had a search for lower electronic states. rev-vdW-DF2's also tested for a magnet, and the other methods have spin only where it found one. Free molecules and solids were relaxed in rev-vdW-DF2 too, in cells and meshes of their own, and each method has one cutoff for them and the slab. Atoms count as bonded within 1.22 times the sum of their covalent radii plus 0.1 Å, and hollows of different stacking aren't told apart. Wavenumbers are with the slab held still, so by the reduced mass the stretch of a bond to one of its atoms is too low, by up to about half where that atom is much the lighter.", "search": "The learned potential PET-MAD relaxed 32 starts, which were made by docking it at random sites. Another learned potential relaxed 48 more starts. DFT relaxed 1 of the proposed structures.", "known_errors": ["Against 9 binding energies of H, O and small molecules on Ru, Rh and Ir, derived from measurements, the mean absolute error was 0.33 eV (29% of the mean size) in rev-vdW-DF2, 0.49 (43%) in r²SCAN+rVV10, 0.33 (29%) in optB88-vdW and 0.29 (25%) in RPBE. In rev-vdW-DF2, all of them were too strong. RPBE's error is mostly that of NH₃ and two alkanes, which it binds too weakly or not at all. In rev-vdW-DF2, 7 differences between them of over 0.2 eV (0.61 on average) were 25% off, and 100% had the right sign. So rev-vdW-DF2 missed our pass mark (0.2 eV and 25%, with differences under 50% off and 85% right in sign). Trends between faces are barely tested. No measured case had a halogen, a precursor or a large ligand, or was on Mo or a compound.", "A random 75 early fragments were searched again, about three times as hard and from another seed. In rev-vdW-DF2 that found a state over 0.1 eV lower (3% of a mean formation energy) in 6 of them, by at most 0.8 eV. The larger ones among them had had about 50 to 65 starts on PET-MAD, where later ones have 112."], "formation_energy_eV": {"reaction": "Mo(solid) → Mo*", "rev-vdW-DF2": 0.21, "r²SCAN+rVV10": 0.24, "optB88-vdW": 0.19, "RPBE": 0.17, "range": "0.07 eV, 35% of their mean size (0.05 eV without RPBE)", "signs": "agree"}, "in_rev-vdW-DF2": {"bonded": "Mo to 7 Mo", "bonds_to_the_slab_Å": {"Mo1–Mo(s)": [2.41, 2.66, 2.67, 2.67, 3.02, 3.03, 3.03]}, "bader_charge_e": -0.17, "work_function_eV": {"clean": 4.27, "with_it": 4.26}, "d_band_centre_of_the_bonded_atoms_when_clean_eV": -0.17, "largest_move_of_a_slab_atom_Å": 0.12, "wavenumbers_cm-1": "116 117 205", "structure_Å": "Mo1 0.00 0.00 0.85; Mo(s) 0.00 0.00 -1.56; Mo(s) -2.56 0.49 -0.69; Mo(s) 0.85 -2.47 -0.69; Mo(s) 1.71 1.97 -0.69; Mo(s) -0.83 2.40 0.06; Mo(s) 2.50 -0.48 0.06; Mo(s) -1.67 -1.93 0.06"}, "run_times": ["a search for a fragment's poses with the learned potential PET-MAD (85 atoms): 94 s on 16 vCPUs (AMD EPYC).", "relaxations with a learned potential, and not DFT (85 atoms): 4 s on one shared H100.", "rev-vdW-DF2 relaxation of a slab, 2 runs (84 to 85 atoms): 71 to 268 s each on 16 vCPUs (Intel Xeon).", "rev-vdW-DF2 single point on a slab, with a search for lower electronic states, 3 runs (84 to 85 atoms): 55 to 929 s each on 16 vCPUs (AMD EPYC, Intel Xeon).", "r²SCAN+rVV10 single point on a slab, with a search for lower electronic states, 2 runs (84 to 85 atoms): 183 to 270 s each on 16 vCPUs (AMD EPYC).", "optB88-vdW single point on a slab, with a search for lower electronic states, 2 runs (84 to 85 atoms): 81 to 128 s each on 16 vCPUs (Intel Xeon).", "RPBE single point on a slab, with a search for lower electronic states, 2 runs (84 to 85 atoms): 63 to 168 s each on 16 vCPUs (AMD EPYC, Intel Xeon).", "rev-vdW-DF2 force constants of an adsorbate by finite differences in the DFT code (85 atoms): 311 s on 16 vCPUs (Intel Xeon)."]}